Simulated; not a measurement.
{"formula": "LiAgPbI4", "space_group": "Imma", "property": "Bader charges", "method": {"name": "r²SCAN+rVV10, with Bader's analysis of the density", "program": "our DFT code", "known_error": "In our tests on over 100 crystals, our DFT code's and VASP's mean charges of an element differed by 0.01 e in the median, and by about 0.3 e at most, in perchlorates, where our DFT code's match a calculation with all the electrons."}, "notes": ["Sites are numbered by element in the order of the structure's list, and are given only where an element's atoms differ by 0.05 e or more.", "A Bader charge is not an oxidation state: in a salt it's usually smaller, and in an alloy it also counts how the atoms share the space.", "Our own script averages the atoms' charges, and gives any maximum of the density on a bond between two like atoms of a non-metal or metalloid to those atoms.", "The values leave out spin–orbit coupling.", "The remaining notes are on the crystal's structure and ground state.", "r²SCAN+rVV10 puts Cu's and Ag's filled d levels too high, so such a compound's gap is typically 1 to 2 eV too narrow, and can close.", "With spin–orbit coupling a gap in r²SCAN+rVV10 is usually too narrow, so it needn't be nearer the real one than the gap without."], "structure": {"cell": {"a": 8.797, "b": 9.051, "c": 12.651}, "sites": [["Li", "4c", 0.25, 0.25, 0.25], ["Ag", "4e", 0, 0.25, 0.6501], ["Pb", "4a", 0, 0, 0], ["I", "8h", 0, 0.0255, 0.2524], ["I", "8i", 0.2407, 0.25, 0.4935]], "relaxed_in": "r²SCAN+rVV10", "starting_structure": "a calculated one from the Alexandria database"}, "values": {"mean_charges_e": {"Li": 0.91, "Ag": 0.37, "Pb": 1.0, "I": -0.57}, "charges_of_unlike_sites_e": {"I1": -0.6, "I2": -0.53}, "mean_basin_volumes_Å3": {"Li": 4.3, "Ag": 26.3, "Pb": 26.5, "I": 48.5}}, "ground_state": {"method": "r²SCAN+rVV10", "program": "our DFT code", "energy_above_hull_meV_per_atom": 21, "magnetic_order": "none"}, "run_times": {"this_property": ["Our DFT code, r²SCAN+rVV10 single point with Bader charges (14 atoms, 72 k-points): 57 s on 4 vCPUs (Intel Xeon)."]}}